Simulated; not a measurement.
{"title": "N in place of Si, by its depth in H-covered Si(001)-2×1", "sort": "surface segregation", "process": "epitaxy on Si from the vapour, or its doping, pretreatment or contamination", "equation": "N (deep) + Si (shallow) → N (shallow) + Si (deep)", "surface": "H-covered Si(001)-2×1: rows of dimers, eight to a cell. Each dangling bond bears H.", "series": [{"series": "surface segregation, as the dopant changes (crystal: Si; face: (001)-2×1; cover: H)", "what_changes": "the dopant", "here": "N"}, {"series": "surface segregation, as the cover changes (dopant: N; crystal: Si; face: (001)-2×1)", "what_changes": "the cover", "here": "H"}, {"series": "surface segregation, as the crystal changes (dopant: N; face: (001)-2×1; cover: H)", "what_changes": "the crystal", "here": "Si"}, {"series": "surface segregation, as the face changes (dopant: N; crystal: Si; cover: H)", "what_changes": "the face", "here": "(001)-2×1"}, {"series": "surface segregation, as the strain changes (dopant: N; crystal: Si; face: (001)-2×1; cover: H)", "what_changes": "the strain", "here": "none"}], "method": {"slab": "The slab has 14 atomic layers, and was built at the bulk's r²SCAN+rVV10 lattice constants. Its lowest two layers are held, as is the underside's ending of H. The top's reconstruction and cover were chosen, and weren't tested against others. The dopant was relaxed from the lattice's sites, and from those with four neighbours in the lattice also with one bond stretched. No other form, such as an interstitial, was searched for. For this record DFT relaxed all but the 64 held atoms of the slab's 272 (Si₂₂₃NH₄₈), in a periodic cell of 15.37 by 15.37 Å at 90° (2.36 nm²) that is 32.5 Å high. Any DFT that went into making the slab beforehand, as for its lattice constants, was done in our DFT code, another plane-wave PAW code.", "dft": "Plane-wave PAW DFT in VASP 6.6.1, with a cutoff of 500 eV, the single k-point (0.25, 0.25), Gaussian smearing of 0.02 eV and a dipole correction. Each gas is one molecule in a box, at the same cutoff. The PAW datasets are VASP's H_GW, N_GW_new and Si, whose projectors are applied in real space on slabs. Structures were converged on r²SCAN+rVV10's own forces, to 0.03 eV/Å unless a doubt says otherwise, by our optimiser, in which a learned potential only chooses the next point, or for some of this step's minima by a preconditioned L-BFGS on DFT's forces alone. Each energy is then a single point from a fresh start, with its total moment held at a whole number. Where a closed shell on a slab had orbitals that polarise easily, or a narrow gap, a start with opposed moments was tried too, and a triplet if that won, if the gap was narrow or, in r²SCAN+rVV10, if one atom had filled and empty levels close together. A molecule with a small gap was tried at other total moments. Other methods began from r²SCAN+rVV10's moments, and on a slab kept an open shell's total. The lowest state is given, and that search can miss a lower one. The values in HSE06-D3(BJ), rev-vdW-DF2 and RPBE are such single points on r²SCAN+rVV10's structures, and not those methods' own minima or saddles. RPBE has no dispersion term, so can put a state that dispersion binds, as it does a large adsorbed molecule, far too high. Short launches in RPBE start each run, seed its spins, and print the charges of r²SCAN+rVV10's orbitals, which they then hold still. Their energies and forces, of which VASP can warn, aren't used.", "search": "Each slab was relaxed by DFT from the built lattice, with no search for rebuilt forms, so a lower form may exist. DFT also began from forms that like cases had found."}, "known_errors": ["This sort of step missed our check against measurements. Against 6 measured segregation enthalpies on Si(001) and Ge(001), r²SCAN+rVV10 was off by 0.29 eV on average (53% of their mean size), and too low in 4. On the same structures the error was 0.30 eV (53%) in HSE06-D3(BJ), 0.26 eV (47%) in rev-vdW-DF2, 0.28 eV (51%) in RPBE. Of 9 differences over 0.3 eV between those cases, r²SCAN+rVV10 had the right sign in 8, and was off by 0.39 eV (72%) on average. The references are all one laboratory's, from growth that may not have reached equilibrium, and no compound was checked. These checks, and any counts of repeated searches, are from calculations in our DFT code, another code. On our DFT code's structures for 81 cases, VASP's barriers and energies differed from that code's by a mean 0.016 eV in r²SCAN+rVV10 (1.4% of their mean size), by 0.009 eV or less in HSE06-D3(BJ) and RPBE (under 1%), and by 0.031 eV in rev-vdW-DF2 (3%). In the 38 quickest of 64 cases that were repeated whole, r²SCAN+rVV10's values differed by a median 0.013 eV (1%). But three of those searches ended with another path or site, and had values up to fourfold, or 1.5 eV, apart.", "In our DFT code, a finer k-mesh moved barriers and reaction energies by under 0.01 eV on average (under 1%), and by 0.17 eV at most.", "Segregation energies can depend more on the k-mesh than that average, where the dopant gives a carrier. A dopant can also give its carrier to the surface's own states, and its energy then needn't have levelled off by the deep reference's layer. Those tests were in our DFT code.", "Energies are electronic ones, extrapolated to no smearing, with no zero-point, thermal or entropy terms and no spin–orbit coupling. They hold for this slab and coverage, and the slab's size wasn't varied for this case."], "doubts": ["Some of these results are doubtful; see the notes after them."], "values": [{"quantity": "segregation energy to the top atomic layer", "definition": "The neutral slab's energy with the N atom there, less that with it in the ninth atomic layer, so it's negative where the shallower site is favoured. There is one N atom to 236 Å² of the face, so neither state is the dilute bulk's. In a covered site the N atom starts bonded to that site's H.", "eV": {"r²SCAN+rVV10": -1.04, "HSE06-D3(BJ)": -1.12, "rev-vdW-DF2": -0.9, "RPBE": -1.02}, "agreement": "The slab's 3 methods with dispersion agree on the sign, and span 0.22 eV, or 21% of r²SCAN+rVV10's value. RPBE, without dispersion, has the same sign as r²SCAN+rVV10."}, {"quantity": "segregation energy to the second atomic layer", "definition": "As for the value before, at this site.", "eV": {"r²SCAN+rVV10": -0.89, "HSE06-D3(BJ)": -0.95, "rev-vdW-DF2": -0.78, "RPBE": -0.8}, "agreement": "The slab's 3 methods with dispersion agree on the sign, and span 0.17 eV, or 19% of r²SCAN+rVV10's value. RPBE, without dispersion, has the same sign as r²SCAN+rVV10."}, {"quantity": "segregation energy to the third atomic layer (between the dimer rows)", "definition": "As for the value before, at this site.", "eV": {"r²SCAN+rVV10": 0.28, "HSE06-D3(BJ)": 0.3, "rev-vdW-DF2": 0.28, "RPBE": 0.24}, "agreement": "The slab's 3 methods with dispersion agree on the sign, and span 0.02 eV, or 7% of r²SCAN+rVV10's value. RPBE, without dispersion, has the same sign as r²SCAN+rVV10."}, {"quantity": "segregation energy to the third atomic layer (under a dimer row)", "definition": "As for the value before, at this site.", "eV": {"r²SCAN+rVV10": -0.6, "HSE06-D3(BJ)": -0.57, "rev-vdW-DF2": -0.48, "RPBE": -0.53}, "agreement": "The slab's 3 methods with dispersion agree on the sign, and span 0.12 eV, or 20% of r²SCAN+rVV10's value. RPBE, without dispersion, has the same sign as r²SCAN+rVV10."}, {"quantity": "segregation energy to the fourth atomic layer (between the dimer rows)", "definition": "As for the value before, at this site.", "eV": {"r²SCAN+rVV10": 0.19, "HSE06-D3(BJ)": 0.22, "rev-vdW-DF2": 0.19, "RPBE": 0.16}, "agreement": "The slab's 3 methods with dispersion agree on the sign, and span 0.03 eV, or 16% of r²SCAN+rVV10's value. RPBE, without dispersion, has the same sign as r²SCAN+rVV10."}, {"quantity": "segregation energy to the fourth atomic layer (under a dimer row)", "definition": "As for the value before, at this site.", "eV": {"r²SCAN+rVV10": -0.26, "HSE06-D3(BJ)": -0.27, "rev-vdW-DF2": -0.23, "RPBE": -0.23}, "agreement": "The slab's 3 methods with dispersion agree on the sign, and span 0.04 eV, or 15% of r²SCAN+rVV10's value. RPBE, without dispersion, has the same sign as r²SCAN+rVV10."}, {"quantity": "segregation energy to the sixth atomic layer", "definition": "As for the value before, at this site.", "eV": {"r²SCAN+rVV10": 0.02, "HSE06-D3(BJ)": 0.01, "rev-vdW-DF2": 0.02, "RPBE": 0.02}, "agreement": "The slab's 3 methods with dispersion agree on the sign, and span 0.01 eV."}, {"quantity": "segregation energy to the top atomic layer, with that site's H gone to the gas as ½ H₂", "definition": "The energy of the slab with a bare N atom in its top layer and of half a H₂ molecule, less that of the wholly covered slab with the N atom in the ninth atomic layer.", "eV": {"r²SCAN+rVV10": -1.37, "HSE06-D3(BJ)": -1.39, "rev-vdW-DF2": -1.37, "RPBE": -1.48}, "agreement": "The slab's 3 methods with dispersion agree on the sign, and span 0.02 eV, or 1% of r²SCAN+rVV10's value. RPBE, without dispersion, has the same sign as r²SCAN+rVV10."}], "notes": ["HSE06-D3(BJ)'s exact exchange is on VASP's coarser grid (PRECFOCK = Fast). "], "states": {"about": "All of these are r²SCAN+rVV10's, unless a key names another method. An atom's number is its place in the cell, and a bonded neighbour is any atom within about 1.3 times the sum of the covalent radii, which at a saddle can be a mere contact. An atom's moment is that within its Voronoi cell. A slab's gap and edges are those of the whole thin slab at its k-points, surface states and underside included, so they aren't the material's own. Those points omit Γ, so they can overstate even the slab's gap, and serve only to compare states. Where a molecule has no bound empty level, its LUMO is a state of its box. The dipole is the whole cell's, and is positive where its positive end is on top. Bader's charges are left out where their basins were doubtful, and on a slab with covalent bonds between like atoms, where their signs can mislead. Hirshfeld's are on another scale, and are usually several times smaller. ", "each": [{"state": "N in the top atomic layer", "formula": "Si₂₂₃NH₄₈", "forms_relaxed_by_dft": 3, "bonded_neighbours_Å": {"N11": "H271 1.02, Si23 1.79, Si27 1.79"}, "hirshfeld_charges_e": {"N11": -0.31}, "moments_muB": {"cell": 1.0, "Si12": 0.64}, "gap_eV": {"r²SCAN+rVV10": 1.15, "HSE06-D3(BJ)": 1.55}, "band_edges_from_the_vacuum_eV": {"r²SCAN+rVV10": {"highest_filled": -4.93, "lowest_empty": -3.79}, "HSE06-D3(BJ)": {"highest_filled": -5.16, "lowest_empty": -3.61}}, "dipole_e_Å": 0.3, "positions_Å": "N11 7.82 7.69 23.98; Si23 7.78 6.06 23.24; Si27 7.78 9.31 23.24; H271 7.70 7.69 24.99"}, {"state": "N in the second atomic layer", "formula": "Si₂₂₃NH₄₈", "forms_relaxed_by_dft": 2, "bonded_neighbours_Å": {"N23": "Si39 1.80, Si7 1.80, Si11 1.80"}, "hirshfeld_charges_e": {"N23": -0.33}, "moments_muB": {"cell": 1.0, "Si38": 0.57}, "gap_eV": {"r²SCAN+rVV10": 0.93, "HSE06-D3(BJ)": 1.28}, "band_edges_from_the_vacuum_eV": {"r²SCAN+rVV10": {"highest_filled": -4.69, "lowest_empty": -3.76}, "HSE06-D3(BJ)": {"highest_filled": -4.87, "lowest_empty": -3.59}}, "dipole_e_Å": 0.24, "positions_Å": "Si7 8.54 4.23 24.20; Si11 8.54 7.29 24.20; N23 8.45 5.76 23.26; Si39 9.65 5.76 21.92"}, {"state": "N in the third atomic layer (between the dimer rows)", "formula": "Si₂₂₃NH₄₈", "forms_relaxed_by_dft": 2, "bonded_neighbours_Å": {"N38": "Si22 1.83, Si58 1.84, Si54 1.84"}, "hirshfeld_charges_e": {"N38": -0.32}, "moments_muB": {"cell": 1.0, "Si23": 0.61}, "gap_eV": {"r²SCAN+rVV10": 0.98, "HSE06-D3(BJ)": 1.39}, "band_edges_from_the_vacuum_eV": {"r²SCAN+rVV10": {"highest_filled": -5.02, "lowest_empty": -4.03}, "HSE06-D3(BJ)": {"highest_filled": -5.24, "lowest_empty": -3.86}}, "dipole_e_Å": 0.2, "positions_Å": "Si22 3.91 5.76 22.73; N38 5.31 5.76 21.54; Si54 5.65 4.16 20.70; Si58 5.65 7.37 20.70"}, {"state": "N in the third atomic layer (under a dimer row)", "formula": "Si₂₂₃NH₄₈", "forms_relaxed_by_dft": 2, "bonded_neighbours_Å": {"N39": "Si24 1.80, Si55 1.82, Si59 1.82"}, "hirshfeld_charges_e": {"N39": -0.32}, "moments_muB": {"cell": 1.0, "Si23": 0.69}, "gap_eV": {"r²SCAN+rVV10": 1.08, "HSE06-D3(BJ)": 1.46}, "band_edges_from_the_vacuum_eV": {"r²SCAN+rVV10": {"highest_filled": -4.9, "lowest_empty": -3.82}, "HSE06-D3(BJ)": {"highest_filled": -5.07, "lowest_empty": -3.61}}, "dipole_e_Å": 0.19, "positions_Å": "Si24 11.10 5.77 22.74; N39 9.95 5.77 21.35; Si55 9.68 4.17 20.52; Si59 9.68 7.36 20.52"}, {"state": "N in the fourth atomic layer (between the dimer rows)", "formula": "Si₂₂₃NH₄₈", "forms_relaxed_by_dft": 2, "bonded_neighbours_Å": {"N58": "Si42 1.84, Si74 1.84, Si75 1.84"}, "hirshfeld_charges_e": {"N58": -0.32}, "moments_muB": {"cell": 1.0, "Si38": 0.61}, "gap_eV": {"r²SCAN+rVV10": 0.98, "HSE06-D3(BJ)": 1.35}, "band_edges_from_the_vacuum_eV": {"r²SCAN+rVV10": {"highest_filled": -4.93, "lowest_empty": -3.95}, "HSE06-D3(BJ)": {"highest_filled": -5.11, "lowest_empty": -3.76}}, "dipole_e_Å": 0.2, "positions_Å": "Si42 5.77 9.34 21.58; N58 5.77 8.11 20.20; Si74 4.20 7.80 19.27; Si75 7.33 7.80 19.27"}, {"state": "N in the fourth atomic layer (under a dimer row)", "formula": "Si₂₂₃NH₄₈", "forms_relaxed_by_dft": 2, "bonded_neighbours_Å": {"N59": "Si39 1.81, Si76 1.84, Si75 1.84"}, "hirshfeld_charges_e": {"N59": -0.32}, "moments_muB": {"cell": 1.0, "Si43": 0.55}, "gap_eV": {"r²SCAN+rVV10": 0.94, "HSE06-D3(BJ)": 1.28}, "band_edges_from_the_vacuum_eV": {"r²SCAN+rVV10": {"highest_filled": -4.84, "lowest_empty": -3.9}, "HSE06-D3(BJ)": {"highest_filled": -5.0, "lowest_empty": -3.71}}, "dipole_e_Å": 0.21, "positions_Å": "Si39 9.61 5.99 21.39; N59 9.61 7.28 20.11; Si75 7.99 7.60 19.30; Si76 11.23 7.60 19.30"}, {"state": "N in the sixth atomic layer", "formula": "Si₂₂₃NH₄₈", "forms_relaxed_by_dft": 2, "bonded_neighbours_Å": {"N87": "Si71 1.84, Si102 1.84, Si103 1.85"}, "hirshfeld_charges_e": {"N87": -0.32}, "moments_muB": {"cell": 1.0, "Si75": 0.55}, "gap_eV": {"r²SCAN+rVV10": 0.86, "HSE06-D3(BJ)": 1.21}, "band_edges_from_the_vacuum_eV": {"r²SCAN+rVV10": {"highest_filled": -4.84, "lowest_empty": -3.97}, "HSE06-D3(BJ)": {"highest_filled": -4.98, "lowest_empty": -3.78}}, "dipole_e_Å": 0.2, "positions_Å": "Si71 7.66 4.09 18.81; N87 7.68 5.34 17.47; Si102 6.11 5.67 16.57; Si103 9.28 5.66 16.60"}, {"state": "N in the ninth atomic layer", "formula": "Si₂₂₃NH₄₈", "forms_relaxed_by_dft": 2, "bonded_neighbours_Å": {"N139": "Si122 1.84, Si155 1.85, Si151 1.85"}, "hirshfeld_charges_e": {"N139": -0.32}, "moments_muB": {"cell": 1.0, "Si123": 0.55}, "gap_eV": {"r²SCAN+rVV10": 0.84, "HSE06-D3(BJ)": 1.18}, "band_edges_from_the_vacuum_eV": {"r²SCAN+rVV10": {"highest_filled": -4.82, "lowest_empty": -3.98}, "HSE06-D3(BJ)": {"highest_filled": -4.97, "lowest_empty": -3.79}}, "dipole_e_Å": 0.21, "positions_Å": "Si122 6.02 7.69 14.73; N139 7.27 7.69 13.38; Si151 7.59 6.09 12.51; Si155 7.59 9.28 12.51"}, {"state": "N in the top atomic layer, without that site's H", "formula": "Si₂₂₃NH₄₇", "forms_relaxed_by_dft": 1, "bonded_neighbours_Å": {"N11": "Si23 1.81, Si27 1.81, Si12 1.82"}, "hirshfeld_charges_e": {"N11": -0.33}, "gap_eV": {"r²SCAN+rVV10": 1.36, "HSE06-D3(BJ)": 1.77}, "band_edges_from_the_vacuum_eV": {"r²SCAN+rVV10": {"highest_filled": -5.03, "lowest_empty": -3.68}, "HSE06-D3(BJ)": {"highest_filled": -5.27, "lowest_empty": -3.49}}, "dipole_e_Å": 0.2, "positions_Å": "N11 8.49 7.69 23.79; Si12 10.26 7.69 24.22; Si23 7.92 6.07 23.20; Si27 7.92 9.30 23.20"}, {"state": "H₂ in the gas", "formula": "H₂", "bonded_neighbours_Å": {"H1": "H2 0.74"}, "hirshfeld_charges_e": {"H1": 0.0}, "homo_lumo_gap_eV": {"r²SCAN+rVV10": 10.86, "HSE06-D3(BJ)": 11.46}}]}, "notes_on_the_results": {"doubts": ["The slab is bonded otherwise in the state “N in the top atomic layer” than in “N in the ninth atomic layer” (Si123–Si139 formed, and N11–Si12 parted), so the energy between them includes that rebuilding.", "The slab is bonded otherwise in the state “N in the second atomic layer” than in “N in the ninth atomic layer” (Si123–Si139 formed, and N23–Si38 parted), so the energy between them includes that rebuilding.", "The slab is bonded otherwise in the state “N in the third atomic layer (between the dimer rows)” than in “N in the ninth atomic layer” (Si123–Si139 formed, and Si23–N38 parted), so the energy between them includes that rebuilding.", "The slab is bonded otherwise in the state “N in the third atomic layer (under a dimer row)” than in “N in the ninth atomic layer” (Si123–Si139 formed, and Si23–N39 parted), so the energy between them includes that rebuilding.", "The slab is bonded otherwise in the state “N in the fourth atomic layer (between the dimer rows)” than in “N in the ninth atomic layer” (Si123–Si139 formed, and Si38–N58 parted), so the energy between them includes that rebuilding.", "The slab is bonded otherwise in the state “N in the fourth atomic layer (under a dimer row)” than in “N in the ninth atomic layer” (Si123–Si139 formed, and Si43–N59 parted), so the energy between them includes that rebuilding.", "The slab is bonded otherwise in the state “N in the sixth atomic layer” than in “N in the ninth atomic layer” (Si123–Si139 formed, and Si75–N87 parted), so the energy between them includes that rebuilding.", "In the state “N in the second atomic layer”, N23–Si38 has opened to 3.10 Å, so the dopant doesn't have all of that site's bonds."]}, "run_times": ["r²SCAN+rVV10 relaxation in VASP, with the learned potential PET-MAD choosing the steps, 16 runs (271 to 272 atoms): 3,094 to 11,808 s each on 32 vCPUs (AMD EPYC, Intel Xeon).", "r²SCAN+rVV10 single point in VASP, after a rough start in RPBE, 18 runs (271 to 272 atoms): 1,272 to 3,405 s each on 32 vCPUs (AMD EPYC, Intel Xeon).", "r²SCAN+rVV10 relaxation in VASP, by a preconditioned L-BFGS, 2 runs (272 atoms): 6,276 to 6,446 s each on 32 vCPUs (AMD EPYC, Intel Xeon).", "r²SCAN+rVV10 relaxation of a molecule in VASP, with the learned potential PET-MAD choosing the steps (2 atoms): 67 s on 8 vCPUs (AMD EPYC).", "r²SCAN+rVV10 single point of a molecule in VASP, after a rough start in RPBE (2 atoms): 107 s on 8 vCPUs (Intel Xeon).", "rev-vdW-DF2 single point in VASP, after a rough start in RPBE, 9 runs (271 to 272 atoms): 937 to 2,095 s each on 32 vCPUs (AMD EPYC, Intel Xeon).", "RPBE single point in VASP, after a rough start in RPBE, 9 runs (271 to 272 atoms): 756 to 1,707 s each on 32 vCPUs (AMD EPYC, Intel Xeon).", "HSE06-D3(BJ) single point in VASP, after a rough start in RPBE, 9 runs (271 to 272 atoms): 9,966 to 25,346 s each on 32 vCPUs (AMD EPYC, Intel Xeon).", "rev-vdW-DF2 single point of a molecule in VASP, after a rough start in RPBE (2 atoms): 34 s on 8 vCPUs (AMD EPYC).", "RPBE single point of a molecule in VASP, after a rough start in RPBE (2 atoms): 19 s on 8 vCPUs (AMD EPYC).", "HSE06-D3(BJ) single point of a molecule in VASP, after a rough start in RPBE (2 atoms): 26 s on 8 vCPUs (AMD EPYC)."]}